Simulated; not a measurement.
{"formula": "C11H10N2O2", "space_group": "P2_1", "property": "refractive index and optical absorption", "method": {"name": "r²SCAN+rVV10 by independent particles, moved to HSE06's gap, without excitons, local fields, phonons or spin–orbit coupling", "program": "dft", "known_error": "In our tests on three crystals of molecules or rare-gas atoms the refractive index was 6 to 9% too high, partly because their relaxed cells are denser than the measured ones."}, "notes": ["Local fields, which are strong in a molecule or a molecular ion, would lower the index most along its bonds, and can halve the birefringence, though they hardly changed a carbonate's.", "The onsets rest on HSE06's gap, which is too narrow in such crystals, and leave out excitons, which lower a real edge and so take back much of that error, or reverse it. In our two tests, that gap lay 0.3 and 0.4 eV above the measured edge of absorption.", "Coordinates of k are in the reciprocal axes of the conventional cell.", "The remaining notes are on the crystal's structure and ground state.", "In a crystal of molecules, the gap in r²SCAN+rVV10 was typically 35 to 45% narrower than by G₀W₀ in our tests."], "values": {"refractive_index_at_long_wavelengths": 1.78, "electronic_permittivity": 3.17, "refractive_index_at_589_nm": 1.83, "refractive_index_at_589_nm_by_polarisation": {"along b": 1.71, "at 24° from c": 1.74, "at 34° from a": 2.01}, "birefringence_at_long_wavelengths": 0.254, "birefringence_at_589_nm": 0.294, "abbe_number": 23, "onset_of_direct_absorption_at_1_per_μm_eV": 4.42, "onset_above_band_gap_eV": 0.04, "onset_of_direct_absorption_at_10_per_μm_eV": 4.58, "direct_absorption_at_589_nm_per_μm": 0, "efficiency_of_an_ideal_solar_cell_0.5_μm_thick_by_direct_absorption_percent": 0.0}, "structure": {"cell": {"a": 6.192, "b": 6.836, "c": 10.857, "beta": 99.99}, "sites": [["C", "2a", 0.0401, 0, 0.1582], ["C", "2a", 0.0192, 0.8474, 0.8514], ["C", "2a", 0.1482, 0.2467, 0.4487], ["C", "2a", 0.1623, 0.4592, 0.9055], ["C", "2a", 0.1595, 0.2423, 0.5778], ["C", "2a", 0.3319, 0.2178, 0.2574], ["C", "2a", 0.3055, 0.618, 0.9491], ["C", "2a", 0.335, 0.2127, 0.3966], ["C", "2a", 0.3581, 0.2053, 0.6559], ["C", "2a", 0.4545, 0.6735, 0.3959], ["C", "2a", 0.4665, 0.6764, 0.5247], ["H", "2a", -0.0072, 0.2787, 0.3892], ["H", "2a", 0.0127, 0.2679, 0.6172], ["H", "2a", 0.1561, 0.8852, 0.1921], ["H", "2a", 0.2158, 0.3107, 0.9257], ["H", "2a", 0.3004, 0.6391, 0.3359], ["H", "2a", 0.329, 0.9176, 0.9444], ["H", "2a", 0.3211, 0.6452, 0.5646], ["H", "2a", 0.3908, 0.3586, 0.229], ["H", "2a", 0.4393, 0.1038, 0.2316], ["H", "2a", 0.3666, 0.1992, 0.7565], ["O", "2a", 0.04, 0.5155, 0.1737], ["O", "2a", 0.4935, 0.6051, 0.0108], ["N", "2a", 0.1144, 0.1862, 0.1833], ["N", "2a", 0.2232, 0.8022, 0.9164]], "relaxed_in": "r²SCAN+rVV10", "starting_structure": "a measured one from the Crystallography Open Database"}, "ground_state": {"method": "r²SCAN+rVV10", "program": "dft", "energy_above_hull_meV_per_atom": 171, "magnetic_order": "none"}, "notes_on_the_results": {"notes": ["Every transition is moved up by 0.76 eV, which makes the least direct gap 4.38 eV, as in HSE06. That is also its band gap.", "The transition across r²SCAN+rVV10's least direct gap, at a point near k = (0.14, 0, 0.05), is weak: its Kane energy 2|p|²/m is 0.06 eV, as a mean over polarisations. The first transition at that point whose mean Kane energy is 1 eV or more lies 0.70 eV higher.", "Some polarisation reaches 1 per μm at 4.39 eV, and at 4.55 eV all of them do, a spread of 0.16 eV. The first polarisation lies at 4° from a and the last along b, 90° apart.", "Up to 11 eV, the mean ε₂, smoothed by 0.1 eV, has peaks of 2.3 at 4.7 eV, 7.9 at 6.1 eV and 1.8 at 7.4 eV.", "The remaining notes are on the crystal's structure and ground state.", "Its volume ends 7% smaller than in the measured structure from which it began. The calculation leaves out thermal and zero-point expansion."]}, "run_times": {"this_property": ["HSE06 single point with band energies (50 atoms, 12 k-points, bands at 9 k-points): 35 s on 16 vCPUs (Intel Xeon).", "r²SCAN+rVV10 single point with independent-particle optics (50 atoms, 40 k-points, 191 bands, k·p interpolation between the k-points): 73 s on 16 vCPUs (Intel Xeon).", "r²SCAN+rVV10 single point with independent-particle optics (50 atoms, 40 k-points, 1 k-point for the optics, 74 empty bands): 39 s on 16 vCPUs (Intel Xeon).", "Together these used 39 vCPU-minutes."]}}